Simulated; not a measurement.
{"formula": "Fr2CuI5", "space_group": "Fmmm", "property": "orbital make-up of the electronic states", "method": {"name": "r²SCAN+rVV10, with Löwdin's projections of the states", "program": "our DFT code", "known_error": "In our tests on 61 crystals, our DFT code and VASP agreed within 0.05 eV on a centre and 1 point on a share nine times in ten, but another choice of orbitals often changes a share by 10 to 60% of itself, and typically moves a centre by 0.1 eV, or by 0.3 for an early metal's d and 0.7 for a metal's p."}, "notes": ["Our DFT code projects the states on free atoms' orbitals, made orthogonal by Löwdin's method, and our own script averages over energy, so counts and shares are approximate.", "A shell's centre is the mean energy of the middle 80% of its filled states, over all its element's atoms, and its marks are the means around their 10% and 90% points. Its count includes its share of the bonds, so a formally empty shell has one too.", "Energies are from the valence-band top, and states are counted down to −12 eV, or −17 for I 5p. A shell may have gaps between its marks, so its centre is a mean and needn't be a level. Weight in a distant band can pull a mark far out, and the centre too.", "The shares of the highest filled and the lowest empty state are means over any states that are degenerate with them. Those within 0.3 eV can differ, since a flatter band nearby can outweigh that state.", "The rest of the states lies in shells that aren't named, such as most elements' outer s, or in no orbital, as between the atoms. Most metals' empty p shells aren't projected on, so their neighbours' counts and shares take in part of that weight.", "These states are calculated without spin–orbit coupling, which would split I 5p.", "The remaining notes are on the crystal's structure and ground state.", "Nearly all the compounds of Fr from which the hull is built are copies of like elements' compounds, so a missing competing phase is likelier than usual.", "r²SCAN binds monovalent Cu in halides too weakly against divalent Cu and the metal, by 0.3 to 0.5 eV for each Cu atom in our tests against measurement. So it makes the real CuCl, CuBr and CuI unstable, and halides with less Cu too stable.", "The gap of a halide in r²SCAN+rVV10 is typically 25 to 35% too narrow, by our tests."], "values": {"filled_shells": {"Cu 3d": {"electrons_per_atom": 9.8, "centre_eV": -1.23, "lower_mark_eV": -2.5, "upper_mark_eV": -0.6}, "I 5p": {"electrons_per_atom": 5.4, "centre_eV": -1.97, "lower_mark_eV": -3.8, "upper_mark_eV": -0.7}}, "shares_within_0.3_eV_of_the_valence_band_top_percent": {"I 5p": 51, "Cu 3d": 40, "the rest": 9}, "shares_within_0.3_eV_of_the_conduction_band_bottom_percent": {"I 5p": 90, "Cu 3d": 3, "the rest": 7}, "shares_of_the_highest_filled_state_percent": {"I 5p": 51, "Cu 3d": 41, "the rest": 9}, "shares_of_the_lowest_empty_state_percent": {"I 5p": 92, "the rest": 8}}, "structure": {"cell": {"a": 9.362, "b": 12.275, "c": 12.92}, "sites": [["Fr", "8f", 0.25, 0.25, 0.25], ["Cu", "4a", 0, 0, 0], ["I", "4b", 0, 0, 0.5], ["I", "8h", 0, 0.2557, 0], ["I", "8i", 0, 0, 0.1887]], "relaxed_in": "r²SCAN+rVV10", "starting_structure": "a guess, made by putting other elements into another crystal's structure, with its cell estimated from like compounds, by learned potentials and a fit to DFT's volumes"}, "ground_state": {"method": "r²SCAN+rVV10", "program": "our DFT code", "energy_above_hull_meV_per_atom": 54, "magnetic_order": "none"}, "notes_on_the_results": {"notes": ["The remaining notes are on the crystal's structure and ground state.", "The crystal's relaxation began in space group Fmm2 with 8 atoms in the primitive cell, and ended within 0.03 Å of the higher symmetry of space group Fmmm."]}, "run_times": {"this_property": ["Our DFT code, r²SCAN+rVV10 single point with density of states (8 atoms, 4×4×4 k-mesh, 9×9×9 k-mesh for the density of states): 55 s on 16 vCPUs (Intel Xeon)."]}}